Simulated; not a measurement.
{"formula": "TlHg2PuBr8", "space_group": "P-1", "property": "band gap", "method": {"name": "HSE06, without phonons or spin–orbit coupling", "program": "dft", "known_error": "We have no test on such magnets, and in our tests on four magnetic dioxides of actinides HSE06 missed the measured gap by 0.3 eV on average."}, "notes": ["The least direct gap is taken within one spin.", "Spin–orbit coupling, which is left out, may narrow this gap.", "In our tests on 202 insulators with thallium, it took 0.15 eV off the gap in the median, and up to 1.0.", "HSE06 with spin–orbit coupling isn't set up here for magnets.", "Coordinates of k are in the reciprocal axes of the conventional cell.", "The remaining notes are on the crystal's structure and ground state.", "A partly filled 5f shell has several states in r²SCAN, and a calculation can end in one that is up to 0.1 eV per atom above the lowest, with another gap and another ranking of the magnetic orders.", "r²SCAN puts the filled 5f levels of plutonium too high and the empty ones too low, so the real gap may be much wider than r²SCAN's, as it was by 1.5 to 2 eV in our tests of three dioxides.", "The ground state's two gaps alone don't show whether spin–orbit coupling has inverted the bands.", "r²SCAN+rVV10 can choose the wrong magnetic order, or give one to a crystal that really has none."], "caution": "The crystal's structure or ground state is in some doubt; see the notes after the results.", "structure": {"cell": {"a": 6.784, "b": 7.02, "c": 9.643, "alpha": 112.38, "beta": 91.73, "gamma": 104.1}, "sites": [["Tl", "1a", 0, 0, 0], ["Hg", "2i", 0.4783, 0.2323, 0.7987], ["Pu", "1b", 0, 0, 0.5], ["Br", "2i", 0.086, 0.7238, 0.2126], ["Br", "2i", 0.1519, 0.7977, 0.6675], ["Br", "2i", 0.4181, 0.2727, 0.5498], ["Br", "2i", 0.4885, 0.2759, 0.0698]], "relaxed_in": "r²SCAN+rVV10", "starting_structure": "a calculated one from the Alexandria database"}, "values": {"band_gap_eV": 2.55, "gap_type": "indirect", "valence_top_at": "zone-boundary point k = (0, 0, 0.5)", "conduction_bottom_at": "Γ", "least_direct_gap_eV": 2.84, "least_direct_gap_at": "Γ", "band_gap_with_spin_orbit_eV": null}, "ground_state": {"method": "r²SCAN+rVV10", "program": "dft", "energy_above_hull_meV_per_atom": 72, "band_gap_eV": 1.07, "band_gap_with_spin_orbit_eV": 0.81, "magnetic_order": "ferromagnetic", "kind_of_order_is_decided_in_this_method": false}, "notes_on_the_results": {"notes": ["Both edges belong to the majority spin.", "The remaining notes are on the crystal's structure and ground state.", "The crystal's relaxation moved far from the starting structure.", "The ground state's moments on plutonium are the spins alone, without the orbital moments that spin–orbit coupling brings. The real moments on plutonium, and their order, may be quite different, or they may vanish.", "The magnetic order is undecided, since the lowest states are too close to rank with confidence."]}, "run_times": {"this_property": ["HSE06 single point with band energies, 2 runs (12 atoms, 18 k-points, bands at 7 k-points, spin-polarised): 8.0 to 26 min each on 16 vCPUs (Intel Xeon).", "PBEsol+U single point, 2 runs (12 atoms, 8 k-points, spin-polarised): 28 s to 3.1 min each on 4 vCPUs (Intel Xeon).", "PBEsol+U search for the lowest filling of the orbitals (12 atoms, 8 k-points, spin-polarised, light settings): 4.5 min on 4 vCPUs (Intel Xeon).", "Together these used 9.5 vCPU-hours."]}}